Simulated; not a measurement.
{"formula": "Zr3Ni3PdAs4", "space_group": "Pm", "property": "plasma frequency and Fermi velocity", "method": {"name": "r²SCAN", "program": "The DFT code and BoltzTraP2 26.3.1", "known_error": "In our tests on 28 metals, its plasma frequencies missed the measured ones by 13% in the median and were mostly too high, most of all in the magnets Fe and FeSn, at 1.7 and 2.6 times the measured."}, "notes": ["BoltzTraP2 interpolated the bands from 819 irreducible k-points. The sums over the Fermi surface are at 300 K, without spin–orbit coupling. The plasma frequency is Drude's, unscreened. All electrons are taken to have one mean free path λ, which isn't calculated. Correlations that make electrons heavier are left out."], "caution": "Some of these results are doubtful; see the notes after them.", "structure": {"cell": {"a": 6.557, "b": 3.839, "c": 7.324, "beta": 90.05}, "sites": [["Zr", "1a", 0, 0, 0], ["Zr", "1a", 0.4876, 0, 0.8721], ["Zr", "1b", 0.5438, 0.5, 0.4891], ["Ni", "1a", 0.3938, 0, 0.2409], ["Ni", "1b", 0.1793, 0.5, 0.7426], ["Ni", "1b", 0.6421, 0.5, 0.1228], ["Pd", "1a", 0.8773, 0, 0.6106], ["As", "1a", 0.2579, 0, 0.5534], ["As", "1a", 0.7655, 0, 0.2872], ["As", "1b", 0.2753, 0.5, 0.0799], ["As", "1b", 0.7806, 0.5, 0.8163]], "relaxed_in": "r²SCAN", "starting_structure": "a calculated one from the Open Quantum Materials Database"}, "values": {"plasma_frequency_eV": 1.05, "rms_fermi_velocity_1e5_m_per_s": 2.32, "resistivity_times_mean_free_path_1e-16_ohm_m2": 111, "lowest_plasma_frequency_eV": 0.85, "highest_plasma_frequency_eV": 1.17, "resistivity_times_mean_free_path_along_best_axis_1e-16_ohm_m2": 87.4, "resistivity_times_mean_free_path_along_worst_axis_1e-16_ohm_m2": 164}, "ground_state": {"method": "r²SCAN", "program": "dft", "energy_above_hull_meV_per_atom": 41, "magnetic_order": "none"}, "notes_on_the_results": {"notes": ["The plasma frequency is 1.17 eV along b, 1.11 at 3° from [10−1] and 0.85 at 9° from [101], with a root mean square of 1.05. On their own k-mesh, these sums have 0.13 states per eV and atom at the Fermi level.", "The resistivity times λ is 87.4 × 10⁻¹⁶ Ω m² along b, 106 at 3° from [10−1] and 164 at 10° from [101], with a harmonic mean of 111.", "In this method it has few carriers, whose number rests on a slight overlap of the bands, so these figures are only rough."]}, "run_times": {"this_property": ["r²SCAN single point with band energies, 5 runs (11 atoms, 240 k-points): from 16 s (bands at 116 k-points) to 78 s (bands at 819 k-points) on 16 vCPUs (AMD EPYC), summing to 3.7 min.", "BoltzTraP2, band interpolation and Boltzmann transport, 3 runs (11 atoms, 4 bands): from 3 s (116 irreducible k-points) to 6 s (819 irreducible k-points) on 4 vCPUs (AMD EPYC), summing to 13 s.", "Together these used 60 vCPU-minutes."]}}